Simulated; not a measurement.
{"formula": "CaAu8In3", "space_group": "R3m", "property": "optical response and colour of a metal", "method": {"name": "r²SCAN", "program": "dft", "known_error": "In our tests on 21 metals, its reflectance near 633 nm missed the measured one by 4 percentage points in the median, but by 19 to 28 in copper, TiN and AuAl₂, and in an earlier test by 38 in VN."}, "notes": ["The spectrum is that of independent particles, without local fields or spin–orbit coupling. The free electrons' damping isn't calculated, but taken as 0.1 eV. The transitions between bands are smeared by 0.1 eV, and their lifetimes, which would smooth peaks and dips, are left out.", "A reflectance is a flat surface's at normal incidence, and the colour is that of its mirror reflection in daylight. They and ε are means over polarisations. The film is free-standing and has that mean ε, and the sunlight is AM1.5G. The sphere is far smaller than the wavelength, and a value for a range is a mean over photon energy.", "r²SCAN puts the filled d bands of Au too high, so any transitions from them begin too low, in a true metal by some tenths of an eV.", "The lowest plasmon is taken as the first energy at which ε₁ rises through zero with an ε₂ under 2, or under 5 if that zero is sharp. The strongest peak of energy loss can lie far higher. Over 8 eV ε₁ often grazes zero, so the plasmon can be many eV wide, and another zero could have counted. Its energy hasn't been tested against measurement."], "values": {"unscreened_plasma_energy_of_free_electrons_eV": 4.53, "least_unscreened_plasma_energy_over_polarisations_eV": 4.47, "polarisation_of_plasmon_and_onset": "none, as they are those of the mean ε", "lowest_plasmon_eV": 9.56, "interband_onset_eV": null, "reflectance_percent": {"450 nm": 56, "550 nm": 59, "633 nm": 65, "650 nm": 66}, "permittivity_at_633_nm": {"ε1": -9.9, "ε2": 16}, "interband_ε2": {"0.5 eV": 106, "0.75 eV": 50, "1 eV": 32, "1.25 eV": 32, "1.5 eV": 26, "2 eV": 15, "3 eV": 11, "5 eV": 5.1}, "plasmonic_quality_−ε1/ε2_at_633_nm": 0.63, "colour_CIELAB": {"L*": 82, "a*": 4, "b*": 3, "C*": 5}, "sunlight_absorbed_by_an_opaque_piece_percent": 32, "daylight_through_a_10_nm_film_percent": 29, "width_of_hyperbolic_range_eV": 0.0, "absorption_of_a_small_sphere_in_water_um2_per_um3": {"400 to 700 nm": 19, "700 to 1350 nm": 4.2}, "mean_interband_ε2_from_800_to_2500_nm": 42}, "structure": {"cell": {"a": 5.539, "c": 27.752}, "sites": [["Ca", "3a", 0, 0, 0], ["Au", "3a", 0, 0, 0.1879], ["Au", "3a", 0, 0, 0.6875], ["Au", "9b", 0.1657, 0.8343, 0.2724], ["Au", "9b", 0.1672, 0.8328, 0.7702], ["In", "3a", 0, 0, 0.3864], ["In", "3a", 0, 0, 0.5066], ["In", "3a", 0, 0, 0.8714]], "relaxed_in": "r²SCAN", "starting_structure": "a calculated one from the Alexandria database"}, "ground_state": {"method": "r²SCAN", "program": "dft", "energy_above_hull_meV_per_atom": 115, "magnetic_order": "none"}, "notes_on_the_results": {"notes": ["The free electrons' plasma energy is 4.53 eV (4.6 across c and 4.5 along c). With the transitions between bands, the lowest plasmon lies at 9.56 eV, where the mean ε₁ rises through zero and ε₂, with the free electrons' part, is 2.0.", "The mean ε₂ of the transitions between bands is already over 1 at 0.3 eV, the lowest energy that is looked at, so no onset is given. A clear window, in which it stays under 1 just above the plasmon, is looked for only where the plasmon lies under 5 eV.", "The absorption of a small sphere of it in water has no strong, clear peak between 0.5 and 5 eV, but rises to 97 μm² per μm³ by 5 eV. The sphere's plasmon needs ε₁ near −3.5 and a small ε₂."]}, "run_times": {"this_property": ["r²SCAN single point with independent-particle optics (12 atoms, 256 k-points, 178 bands, k·p interpolation between the k-points): 3.5 min on 4 vCPUs (Intel Xeon)."]}}